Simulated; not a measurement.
{"formula": "Hf4FeNi", "space_group": "I422", "property": "relaxed structure and formation energy", "method": {"name": "r²SCAN", "program": "dft", "known_error": "On magnetic metals in our tests, it missed measured formation enthalpies by 0.08 eV per atom and volumes by 2% on average. Its competing phases and elements may have used any of our builds. Put on one zero, their energies agreed within 0.13 meV per atom in nine of ten, but about one magnetic run in fifty ended in another state."}, "notes": ["A learned potential took the relaxation's first steps, and DFT finished it. No distortion of lower symmetry was looked for, except any that an order of spins or orbitals brings, so the crystal may be unstable against one.", "The values with spin–orbit coupling rest on a further run, with no atom moved and the spins started along c. All the others leave it out.", "The hull is built from a list of measured and predicted phases of these elements, in the same method. Most of those were relaxed by a learned potential and then loosely by DFT, which in a few left the potential's cell as it was.", "In our tests the cohesive energies of 22 transition metals missed by 0.4 eV per atom on average, and a compound carries its elements' errors in proportion.", "The states at the Fermi level are averaged over about 0.1 eV.", "Our list of phases has no other structure of this formula, so none was compared.", "r²SCAN puts the magnetic metals Cr, Fe and Co too low in energy beside many of their compounds, so one that has been made can seem unstable, most of all where that element is among its competing phases. In our tests, the formation energies of CoSb, Co₂P, Zr₂Co, HfCo₂, FeGe, FeSi and Cr₃Si lay about 0.1 to 0.2 eV per atom above measured ones, but those of Pt's alloys with Cr or Fe (CrPt₃, FePt, FePt₃ and Fe₃Pt) lay about as far below.", "r²SCAN can give a metal moments that are too large, or that the real one lacks, and can choose the wrong order."], "structure": {"cell": {"a": 6.273, "c": 5.502}, "sites": [["Hf", "8j", 0.1736, 0.6736, 0.25], ["Fe", "2a", 0, 0, 0], ["Ni", "2b", 0, 0, 0.5]], "relaxed_in": "r²SCAN", "before_relaxation": {"source": "a calculated one from the Alexandria database", "space_group": "I422", "cell": {"a": 6.276, "c": 5.531}, "sites": [["Hf", "8j", 0.175, 0.675, 0.25], ["Fe", "2a", 0, 0, 0], ["Ni", "2b", 0, 0, 0.5]]}}, "values": {"formation_energy_eV_per_atom": -0.161, "energy_above_hull_meV_per_atom": 70, "cohesive_energy_eV_per_atom": 5.96, "band_gap_eV": 0.0, "states_at_fermi_level_per_eV_per_atom": 0.96, "unenhanced_sommerfeld_coefficient_mJ_per_K2_per_mol_of_atoms": 2.26, "density_g_per_cm3": 12.71, "volume_Å3_per_atom": 18.04, "magnetic_order": "antiferromagnetic", "kind_of_order_is_decided_in_this_method": true, "net_moment_μB_per_formula_unit": 0.0, "formation_energy_with_spin_orbit_eV_per_atom": -0.169, "band_gap_with_spin_orbit_eV": 0.0, "states_at_fermi_level_with_spin_orbit_per_eV_per_atom": 0.96, "dimensions_of_bonding": 3, "is_polar": false, "nearest_neighbours_Å": {"Hf–Fe": 2.7, "Hf–Ni": 2.7}, "neighbours": {"Hf": "2 Ni at 2.70 Å, 2 Fe at 2.70 Å and 11 Hf at 3.07 to 3.51 Å", "Fe": "8 Hf at 2.70 Å and 2 Ni at 2.75 Å", "Ni": "8 Hf at 2.70 Å and 2 Fe at 2.75 Å"}, "lowest_mixture_of_other_formulas": [{"formula": "Hf", "share_of_atoms": 0.417}, {"formula": "HfNi", "space_group": "Cmcm", "share_of_atoms": 0.333, "formation_energy_eV_per_atom": -0.5, "structure_is_from": "the Materials Project"}, {"formula": "HfFe2", "space_group": "Fd-3m", "share_of_atoms": 0.25, "formation_energy_eV_per_atom": -0.256, "structure_is_from": "the Materials Project"}], "energy_above_that_mixture_meV_per_atom": 70}, "notes_on_the_results": {"notes": ["The formation energy is relative to hcp Hf, ferromagnetic bcc Fe and ferromagnetic fcc Ni."]}, "run_times": {"relaxation_and_ground_state": ["The learned potential PET-OMat, first guess at the structure, which DFT may not use (6 atoms): 10 s on 4 vCPUs (AMD EPYC).", "r²SCAN single point, 9 runs: from 13 s (6 atoms, 5×5×5 k-mesh, spin-polarised) to 60 s (12 atoms, 256 k-points, spin-polarised, light settings) on 4 vCPUs (AMD EPYC), summing to 5.1 min.", "r²SCAN single point, 10 runs (spin-polarised): from 24 s (12 atoms, 256 k-points, light settings) to 85 s (12 atoms, 384 k-points) on 16 vCPUs (AMD EPYC), summing to 8.0 min.", "r²SCAN relaxation, 5 runs (spin-polarised): from 25 s (6 atoms, 7×7×7 k-mesh, 6 steps) to 1.8 min (12 atoms, 192 k-points, 8 steps) on 16 vCPUs (AMD EPYC), summing to 5.1 min.", "r²SCAN single point with band energies (12 atoms, 384 k-points, bands at 193 k-points, spin-polarised): 1.7 min on 16 vCPUs (AMD EPYC).", "r²SCAN single point with density of states (12 atoms, 108 k-points, 864-point k-mesh for the density of states, spin-polarised): 45 s on 16 vCPUs (AMD EPYC).", "r²SCAN+SOC single point with density of states (12 atoms, 108 k-points, 864-point k-mesh for the density of states): 2.0 min on 16 vCPUs (AMD EPYC).", "Together these used 5.0 vCPU-hours."]}}